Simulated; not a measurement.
{"material": "monolayer WSe₂ on Al(111)", "family": "contacts to monolayer semiconductors", "design": {"channel": "WSe2", "contact": "Al", "face": null}, "system": "monolayer WSe₂ on Al(111)", "channel": "WSe₂", "contact": "Al", "contact_structure": "fcc", "contact_face": "(111)", "method": "One unstrained sheet on a slab of the contact, relaxed in r²SCAN+rVV10 by our DFT code, with 0.1 eV of Gaussian smearing, from a structure that the learned potential PET-MAD had chosen and relaxed. The free sheet's HSE06 band edges, with spin–orbit shifts from r²SCAN in VASP, are placed by the electrostatic potential at the sheet's innermost atoms. The values are the cells' weighted mean.", "check_against_measurements": {"summary": "Against published spectra of 18 monolayers on clean conductors (such as those of Bruix et al.), hole barriers were 0.20 eV off (root mean square, and 0.64 at worst), and the change from one channel to another 0.13 eV off, while three monolayer transistors' electron barriers (Xing et al. and Liu et al.) were 0.16 to 0.63 eV under the calculated ones. The change from one contact to another is much less sure: in those spectra it was 0.23 eV off, no better than predicting no change (0.20), and in devices, mostly of thicker flakes that were calculated as one sheet, it was 0.34 eV off against 0.42, a gain that rests on one laboratory's series, with only 5 of 14 large calculated changes measured at half their size or more. One more measured contact gave no result, as its relaxation didn't settle. A later comparison, with one spectrum each of MoSSe, WSSe, PtTe₂, phosphorene, arsenene and PbI₂ (such as that of Sakano et al.), was worse: their hole barriers were 0.38 eV off (0.73 for phosphorene), and a change of channel 0.41 eV, against 0.73 for predicting none. Beyond those, only the dichalcogenides of Mo and W, PtSe₂, InSe and GaSe were compared. The other properties, the metallic compounds and most of the other contacts weren't.", "properties": {"electron barrier": {"bar": "missed, with an error of 0.23 eV in a change of contact in spectra, against 0.20 for predicting no change, though it met the bar in devices and, over all the spectra, for a change of channel", "least_change_taken_as_resolved": "0.45 eV"}, "hole barrier": {"bar": "missed, with an error of 0.23 eV in a change of contact in spectra, against 0.20 for predicting no change, though it met the bar in devices and, over all the spectra, for a change of channel", "least_change_taken_as_resolved": "0.45 eV"}}, "failed": {"a barrier's change between two contacts, against spectra": "an error in a change of 0.23 eV, against a bar of 0.40 and 0.20 for predicting no change, though it beat that against devices"}}, "limits": "This is an ideal, clean and static contact to an undoped sheet, unlike a metal that is evaporated straight onto one. The free sheet's edges are moved rigidly, which leaves out the contact's screening of the gap and the mixing of their states. Barriers read from transistors can be far lower. Only pure Fe, Co and Ni have spin, and no charge density wave is looked for. The sheet can shift one thin slab's work function by up to about 0.3 eV.", "definitions": "The electron barrier is the sheet's conduction edge less the Fermi level, and the hole barrier the Fermi level less its valence edge. The spacing is between the two facing planes of atoms. The work of separation parts the two without letting either relax.", "free_sheet": {"structure": "2H", "lattice_A": [3.299, 3.299], "ionisation_energy_eV": 5.229, "electron_affinity_eV": 3.48}, "values": {"electron_barrier_eV": 0.663, "hole_barrier_eV": 1.086, "work_function_of_slab_underside_eV": 4.134, "vacuum_level_change_on_adding_sheet_eV": 0.022, "rigid_work_of_separation_J_per_m2": 0.363, "spacing_between_outer_planes_A": 3.425}, "cells": [{"contact_thickness": "4 planes", "contact_strains": [0.0129, 0.0129], "area_A2": 28.27, "weight": 0.5, "values": {"electron_barrier_eV": 0.548, "hole_barrier_eV": 1.202, "work_function_of_slab_underside_eV": 4.038, "vacuum_level_change_on_adding_sheet_eV": -0.002, "rigid_work_of_separation_J_per_m2": 0.362, "spacing_between_outer_planes_A": 3.418}, "largest_force_eV_per_A": 0.034, "structure_from_learned_potential": {"cell_A": [[0.0, 5.714, 0.0], [-4.948, -2.857, 0.0], [0.0, 0.0, 27.285]], "symbols": ["W", "Se", "Se", "W", "Se", "Se", "W", "Se", "Se", "Al", "Al", "Al", "Al", "Al", "Al", "Al", "Al", "Al", "Al", "Al", "Al", "Al", "Al", "Al", "Al"], "positions_A": [[-5.706, 2.208, 18.612], [-5.706, 4.112, 20.281], [-5.703, 4.11, 16.957], [-2.407, 2.209, 18.611], [-2.407, 4.112, 20.285], [-2.406, 4.117, 16.951], [-4.057, 5.066, 18.612], [-4.056, 6.97, 20.281], [-4.056, 6.967, 16.959], [-0.007, 2.864, 13.842], [-2.476, 1.414, 13.839], [0.015, 0.006, 13.847], [-2.468, -1.431, 14.027], [-4.124, 1.428, 11.575], [-1.649, 2.857, 11.575], [-4.124, -1.428, 11.575], [-1.649, 0.0, 11.575], [-3.299, 2.857, 9.302], [-0.825, 4.285, 9.302], [-3.299, 0.0, 9.302], [-0.825, 1.428, 9.302], [-2.474, -1.428, 7.0], [0.0, 0.0, 7.0], [-2.474, 1.428, 7.0], [0.0, 2.857, 7.0]]}, "structure_after_dft": {"cell_A": [[0.0, 5.714, 0.0], [-4.948, -2.857, 0.0], [0.0, 0.0, 27.285]], "symbols": ["W", "Se", "Se", "W", "Se", "Se", "W", "Se", "Se", "Al", "Al", "Al", "Al", "Al", "Al", "Al", "Al", "Al", "Al", "Al", "Al", "Al", "Al", "Al", "Al"], "positions_A": [[-5.711, 2.218, 18.874], [-5.712, 4.123, 20.537], [-5.711, 4.122, 17.203], [-2.413, 2.217, 18.873], [-2.413, 4.122, 20.537], [-2.413, 4.124, 17.202], [-4.063, 5.075, 18.873], [-4.062, 6.98, 20.538], [-4.063, 6.979, 17.201], [0.0, 2.854, 13.776], [-2.472, 1.43, 13.772], [-0.002, -0.0, 13.775], [-2.475, -1.429, 13.815], [-4.124, 1.428, 11.442], [-1.649, 2.857, 11.442], [-4.124, -1.428, 11.442], [-1.649, 0.0, 11.442], [-3.299, 2.857, 9.156], [-0.825, 4.285, 9.156], [-3.299, 0.0, 9.156], [-0.825, 1.428, 9.156], [-2.474, -1.428, 6.813], [0.0, 0.0, 6.813], [-2.474, 1.428, 6.813], [0.0, 2.857, 6.813]]}}, {"contact_thickness": "5 planes", "contact_strains": [0.0129, 0.0129], "area_A2": 28.27, "weight": 0.5, "values": {"electron_barrier_eV": 0.779, "hole_barrier_eV": 0.97, "work_function_of_slab_underside_eV": 4.229, "vacuum_level_change_on_adding_sheet_eV": 0.045, "rigid_work_of_separation_J_per_m2": 0.365, "spacing_between_outer_planes_A": 3.432}, "largest_force_eV_per_A": 0.004, "structure_from_learned_potential": {"cell_A": [[0.0, 5.714, 0.0], [-4.948, -2.857, 0.0], [0.0, 0.0, 29.589]], "symbols": ["W", "Se", "Se", "W", "Se", "Se", "W", "Se", "Se", "Al", "Al", "Al", "Al", "Al", "Al", "Al", "Al", "Al", "Al", "Al", "Al", "Al", "Al", "Al", "Al", "Al", "Al", "Al", "Al"], "positions_A": [[-4.951, 0.844, 20.915], [-4.95, 2.747, 22.589], [-4.949, 2.75, 19.254], [-1.652, 0.844, 20.916], [-1.651, 2.747, 22.585], [-1.651, 2.746, 19.263], [-3.301, 3.7, 20.916], [-3.301, 5.604, 22.584], [-3.299, 5.603, 19.261], [-0.003, 2.844, 16.134], [-2.484, 1.436, 16.138], [0.001, -0.001, 16.322], [-2.463, -1.423, 16.138], [-4.124, 1.428, 13.871], [-1.649, 2.857, 13.871], [-4.124, -1.428, 13.871], [-1.649, 0.0, 13.871], [-3.299, 2.857, 11.59], [-0.825, 4.285, 11.59], [-3.299, 0.0, 11.59], [-0.825, 1.428, 11.59], [-2.474, -1.428, 9.308], [0.0, 0.0, 9.308], [-2.474, 1.428, 9.308], [0.0, 2.857, 9.308], [-1.649, 0.0, 7.0], [-4.124, -1.428, 7.0], [-1.649, 2.857, 7.0], [-4.124, 1.428, 7.0]]}, "structure_after_dft": {"cell_A": [[0.0, 5.714, 0.0], [-4.948, -2.857, 0.0], [0.0, 0.0, 29.589]], "symbols": ["W", "Se", "Se", "W", "Se", "Se", "W", "Se", "Se", "Al", "Al", "Al", "Al", "Al", "Al", "Al", "Al", "Al", "Al", "Al", "Al", "Al", "Al", "Al", "Al", "Al", "Al", "Al", "Al"], "positions_A": [[-4.955, 0.844, 21.217], [-4.954, 2.749, 22.881], [-4.954, 2.75, 19.548], [-1.656, 0.846, 21.217], [-1.656, 2.75, 22.883], [-1.656, 2.749, 19.547], [-3.304, 3.702, 21.217], [-3.305, 5.606, 22.882], [-3.305, 5.606, 19.548], [-0.0, 2.855, 16.102], [-2.474, 1.428, 16.104], [0.0, -0.001, 16.153], [-2.473, -1.429, 16.104], [-4.124, 1.428, 13.78], [-1.649, 2.857, 13.78], [-4.124, -1.428, 13.78], [-1.649, 0.0, 13.78], [-3.299, 2.857, 11.454], [-0.825, 4.285, 11.454], [-3.299, 0.0, 11.454], [-0.825, 1.428, 11.454], [-2.474, -1.428, 9.128], [0.0, 0.0, 9.128], [-2.474, 1.428, 9.128], [0.0, 2.857, 9.128], [-1.649, 0.0, 6.794], [-4.124, -1.428, 6.794], [-1.649, 2.857, 6.794], [-4.124, 1.428, 6.794]]}}], "run_times": ["starting structure from the learned potential PET-MAD, 2 runs (25 to 29 atoms): 27 to 30 s each on 16 vCPUs (AMD EPYC).", "r²SCAN+rVV10 relaxation in our DFT code, 2 runs (25 to 29 atoms): 76 to 90 s each on 16 vCPUs (AMD EPYC).", "r²SCAN+rVV10 single point in our DFT code, 2 runs (25 to 29 atoms): 39 to 96 s each on 16 vCPUs (AMD EPYC, Intel Xeon).", "r²SCAN+rVV10 single points on the whole and its two parts in our DFT code, 2 runs (25 to 29 atoms): 17 to 22 s each on 16 vCPUs (AMD EPYC)."]}